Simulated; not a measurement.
{"formula": "LiBiGe2O6", "space_group": "C2/c", "property": "effective masses", "method": {"name": "r²SCAN without spin–orbit coupling or phonons, as the bare bands' conductivity masses, averaged over each edge's carriers at 300 K", "program": "The DFT code and BoltzTraP2 26.3.1"}, "notes": ["A carrier's mass is the harmonic mean over directions.", "The distance to the next band is the least at one k-point, among the states within 0.1 eV of the edge.", "Spin–orbit coupling on its heavy atoms can change the masses markedly.", "Coordinates of k are in the reciprocal axes of the conventional cell.", "The remaining notes are on the crystal's structure and ground state.", "With spin–orbit coupling a gap in r²SCAN is usually too narrow, so it needn't be nearer the real one than the gap without."], "caution": "Some of these results are doubtful; see the notes after them.", "values": {"electron_mass_mₑ": 1.0, "electron_masses_by_direction_mₑ": {"at 5° from c": 0.63, "along b": 0.85, "at 5° from the normal to the bc plane": 4.0}, "electron_density_of_states_mass_mₑ": 1.5, "effective_density_of_conduction_states_at_300_K_per_cm3": 4.8e+19, "conduction_bottom_at": "zone-boundary point k = (0, 1, 0)", "distance_to_the_next_conduction_band_eV": 0.77, "hole_mass_mₑ": 6.0, "hole_masses_by_direction_mₑ": {"at 8° from the normal to the bc plane": 4.2, "along b": 7.3, "at 8° from c": 8.2}, "hole_density_of_states_mass_mₑ": 9.7, "effective_density_of_valence_states_at_300_K_per_cm3": 7.6e+20, "valence_top_at": "near k = (0, 0.33, 0)", "distance_to_the_next_valence_band_eV": 0.08}, "structure": {"cell": {"a": 10.331, "b": 9.929, "c": 5.688, "beta": 109.84}, "sites": [["Li", "4e", 0, 0.23, 0.25], ["Bi", "4e", 0, 0.8786, 0.25], ["Ge", "8f", 0.1929, 0.4173, 0.7109], ["O", "8f", 0.1115, 0.2666, 0.5957], ["O", "8f", 0.1271, 0.0928, 0.1771], ["O", "8f", 0.1418, 0.4611, 0.9694]], "relaxed_in": "r²SCAN", "starting_structure": "a calculated one from the Alexandria database"}, "ground_state": {"method": "r²SCAN", "program": "dft", "energy_above_hull_meV_per_atom": 63, "magnetic_order": "none"}, "notes_on_the_results": {"notes": ["The remaining notes are on the crystal's structure and ground state.", "Without spin–orbit coupling, a wide gap in r²SCAN of an oxide of Bi is typically within about 10% of the measured edge of absorption."], "on_the_method": {"known_error": "We have no test on bands as narrow as its holes', whose masses depend strongly on the functional, and whose real carriers often hop as small polarons."}}, "run_times": {"this_property": ["r²SCAN single point with band energies, 5 runs (20 atoms, 36 k-points): from 11 s (bands at 66 k-points) to 25 s (bands at 320 k-points) on 16 vCPUs (Intel Xeon), summing to 1.8 min.", "r²SCAN single point with band energies (20 atoms, 36 k-points, bands at 1 k-point): 14 s on 4 vCPUs (Intel Xeon).", "BoltzTraP2, band interpolation and Boltzmann transport (20 atoms, 3 bands, 586 irreducible k-points): 8 s on 4 vCPUs (Intel Xeon).", "Together these used 30 vCPU-minutes."]}}